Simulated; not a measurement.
{"formula": "Mg3ZnO4", "space_group": "Pm-3m", "property": "point defect", "of": {"defect": "Zn on Mg's site"}, "method": {"name": "HSE06 supercell at one k-point, with the atoms held where r²SCAN left them after a search in PBEsol, and corrected for its size", "program": "VASP 6.6.1, with our DFT code for the band gap and the permittivities, and pydefect 0.10.1 for the correction", "known_error": "This sort of defect wasn't checked systematically, but donors' levels deeper than 0.1 eV were 0.3 eV from measured ones on average, and anion vacancies' 0.5 eV."}, "notes": ["VASP then ran HSE06 on one of the defect's structures and on the perfect cell, with the atoms held. Those are the states that were stable in r²SCAN or might become so, and the hybrid hasn't tested any other charge. The valence-band top is the perfect cell's highest level, moved by r²SCAN's step from its k-point to the true top, and the gap of 4.2 eV is HSE06's by our DFT code.", "An electron that might trap itself beside it wasn't sought. Only the nearest neighbours are listed, so longer bonds may be left out.", "The remaining notes are on the crystal's structure and ground state.", "The gap in r²SCAN is typically 20 to 30% too narrow, by our tests."], "caution": "Some of these results are doubtful; see the notes after them.", "values": {"host_band_gap_eV": 4.2, "stable_charges": [0], "transition_levels": []}, "structure": {"cell": {"a": 4.223}, "sites": [["Mg", "3c", 0, 0.5, 0.5], ["Zn", "1a", 0, 0, 0], ["O", "1b", 0.5, 0.5, 0.5], ["O", "3d", 0.5, 0, 0]], "relaxed_in": "r²SCAN", "starting_structure": "a calculated one from the Materials Project"}, "ground_state": {"method": "r²SCAN", "program": "our DFT code", "energy_above_hull_meV_per_atom": 22, "magnetic_order": "none"}, "notes_on_the_results": {"notes": ["Charges from +2 to −2 were calculated, in a supercell of 96 atoms whose images lie 10.3 Å apart. There, at one mean-value k-point, away from Γ, VASP relaxed 15 defect structures with PBEsol, and then, with r²SCAN, the best at each charge that the defect held. A relaxation stops, often at its first step in the second functional, once it is predicted to gain under 4 meV more in the first or 8 meV in the second, and that gain is counted. One that runs out of steps may have up to 50 meV left. The size correction (after Kumagai and Oba) uses a static permittivity of 12.3.", "The defect is neutral at every Fermi level, with no level found in the gap. No positive state was found to be stable in the gap. No negative state was found to be stable in the gap.", "Counting from the valence-band top, the study from r²SCAN's energies, in the same gap, has no level in the gap.", "At a charge of 0, it has 6 O at 2.14 Å, where Mg had 6 O at 2.11 Å.", "HSE06 often makes so wide a gap too narrow, by a few tenths of an eV or, in the widest, by over 2 eV, so levels may lie further from one edge or both than is given, and one just inside the true gap may be missed."]}, "run_times": {"this_property": ["Our DFT code, r²SCAN single point (8 atoms, 128 k-points): 4 s on 4 vCPUs (AMD EPYC).", "Our DFT code, HSE06 single point with band energies (8 atoms, 5×5×5 k-mesh, bands at 1 k-point): 11 s on 16 vCPUs (AMD EPYC).", "Our DFT code, r²SCAN single point with band energies (8 atoms, 256 k-points, bands at 4 k-points): 3 s on 4 vCPUs (Intel Xeon 6975P-C).", "Our DFT code, r²SCAN DFPT Γ-point phonons, permittivity and Born charges with their ground state (8 atoms, 128 k-points, further k-points of its own for the field's response): 25 s on 4 vCPUs (Intel Xeon 6975P-C).", "pydefect, finite-size charge corrections, 17 runs: 2 to 4 s each on 4 vCPUs, summing to 50 s.", "Its runs, timed or not, include those on the perfect crystal, and the semilocal search for the defect's structures."]}}